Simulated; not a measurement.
{"formula": "SrNiIrZn", "space_group": "R3m", "property": "Mössbauer parameters", "of": {"nucleus": "193Ir"}, "method": {"name": "r²SCAN", "program": "dft", "known_error": "These runs use's own PAW data, which differ from the ground state's."}, "notes": ["Spin–orbit coupling is left out, which can move the gradients at and beside Ir. In our tests it moved some heavy elements' by next to nothing, and Bi's in Bi₂Se₃ by over half."], "structure": {"cell": {"a": 4.231, "c": 15.666}, "sites": [["Sr", "3a", 0, 0, 0], ["Ni", "3a", 0, 0, 0.1891], ["Ir", "3a", 0, 0, 0.5087], ["Zn", "3a", 0, 0, 0.8093]], "relaxed_in": "r²SCAN", "starting_structure": "a calculated one from the Alexandria database"}, "values": {"sites": {"Ir": {"isomer_shift_mm_per_s": 0.87, "quadrupole_splitting_mm_per_s": 1.22, "Vzz_1e21_V_per_m2": 7.89, "asymmetry": 0, "Vzz_axis": "along c"}}}, "ground_state": {"method": "r²SCAN", "program": "dft", "energy_above_hull_meV_per_atom": 41, "magnetic_order": "none"}, "notes_on_the_results": {"notes": ["The parameters are for atoms at rest. Velocities are for the γ ray of 73 keV. The splitting has the sign of eQVzz, for the ground level's tabulated quadrupole moment Q of +751 mb (Stone, IAEA, INDC(NDS)-0833, 2021).", "By Löwdin's projections in the DFT code, Ir's d orbitals hold 8.36 electrons, and dxy + dx²−y² − (dxz + dyz)/2 − dz² is −0.32, with z along the axis of Vzz. These counts move charge from anions to cations, so they compare only between sites with like neighbours, and to about 0.03 electron. A positive imbalance makes Vzz more positive, but uneven p orbitals, which aren't counted, often outweigh it.", "The isomer shift is against Ir metal, from the density at the nucleus by a straight line that is fitted to the measured shifts of 7 sites. So few sites make the known error itself unsure, and five of them are complex ions, which we calculated in salts of our own choice."]}, "run_times": {"this_property": ["r²SCAN single point with electric field gradients (4 atoms, 16,000 k-points): 2.4 min on 4 vCPUs (Intel Xeon).", "r²SCAN single point with electric field gradients on a coarser k-mesh as a check (4 atoms, 5,292 k-points): 83 s on 4 vCPUs (Intel Xeon).", "r²SCAN single point (4 atoms, 2,560 k-points): 39 s on 4 vCPUs (AMD EPYC).", "Together these used 18 vCPU-minutes."]}}